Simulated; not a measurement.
{"formula": "Na2Te", "space_group": "Fm-3m", "property": "the gap in a hybrid made for molecules, with unscreened exchange at long range", "method": {"name": "a long-range corrected hybrid, starting from the crystal as relaxed in r²SCAN+rVV10", "program": "dft", "settings": {"hybrid": "CAM-B3LYP"}, "run_in": "CAM-B3LYP", "as_run": ["The DFT code calculated the crystal as relaxed in r²SCAN+rVV10, with no atom moved, in CAM-B3LYP, which has 19% exact exchange at short range and 65% at long range, with parameters fitted to molecules."], "in_general": "CAM-B3LYP (Yanai et al., 2004) and LC-ωPBE (Vydrov and Scuseria, 2006) lack a crystal's screening. Spin–orbit coupling and zero-point motion are left out. Allowing for those, in our tests CAM-B3LYP's gaps were 1 to 3 eV too wide in semiconductors and main-group oxides, and LC-ωPBE's 4 to 5, reaching 5 and 7 with partly filled d shells. CAM-B3LYP was within about 1 eV in alkali halides and alkaline-earth fluorides. The DFT code gives the levels and the moments. Our own scripts find the band edges, taking levels between the k-mesh's points from a like hybrid of shorter range.", "caveats": ["Spin–orbit coupling, which is left out, may narrow this gap. In our tests on 257 tellurides, pooled over methods from PBE and r²SCAN to hybrids and G₀W₀, it took 0.2 eV off the gap in the median, and up to 0.6."]}, "notes": ["The DFT code calculated the crystal as relaxed in r²SCAN+rVV10, with no atom moved, in CAM-B3LYP, which has 19% exact exchange at short range and 65% at long range, with parameters fitted to molecules."], "structure": {"cell": {"a": 7.239}, "sites": [["Na", "8c", 0.25, 0.25, 0.25], ["Te", "4a", 0, 0, 0]], "relaxed_in": "r²SCAN+rVV10", "starting_structure": "a measured one from the Crystallography Open Database"}, "values": {"band_gap_by_CAM-B3LYP_in_eV": 5.49}, "notes_on_the_results": {"notes": ["Band gap (CAM-B3LYP): 5.49 eV, direct, at Γ. Spin–orbit coupling, which is left out, may narrow this gap. In our tests on 257 tellurides, pooled over methods from PBE and r²SCAN to hybrids and G₀W₀, it took 0.2 eV off the gap in the median, and up to 0.6. r²SCAN+rVV10's own gap is 2.64 eV, and direct."]}, "run_times": {"this_calculation": ["CAM-B3LYP single point (3 atoms, 5×5×5 k-mesh): 9 s on 16 vCPUs (Intel Xeon).", "The DFT code, double-range-separated hybrid single point with band energies (3 atoms, 5×5×5 k-mesh, bands at 2 k-points): 6 s on 16 vCPUs (AMD EPYC).", "Together these used 4.0 vCPU-minutes."]}}